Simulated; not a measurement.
{"formula": "CaSnO3", "space_group": "R-3", "property": "band gap under pressure", "method": {"name": "r²SCAN, from cells of slightly less and more volume with the shape and atoms relaxed, at 0 K", "program": "dft", "known_error": "In our tests of r²SCAN on nine mostly stiff crystals without moments, the gap's dE/d ln V was on average 1.0 eV from the measured one and its dE/dP 7 meV per GPa, though a soft crystal's error per GPa can be many times that."}, "notes": ["The slopes leave out spin–orbit coupling, which can change them.", "The remaining notes are on the crystal's structure and ground state.", "A real form can lie above another if it is made at high pressure or temperature. DFT can also misrank two forms, as r²SCAN puts rutile above anatase, and hcp Co above bcc.", "The gap in r²SCAN is typically 20 to 30% too narrow, by our tests."], "structure": {"cell": {"a": 5.502, "c": 15.302}, "sites": [["Ca", "6c", 0, 0, 0.1376], ["Sn", "6c", 0, 0, 0.3456], ["O", "18f", 0.0196, 0.3885, 0.924]], "relaxed_in": "r²SCAN", "starting_structure": "a measured one from the Crystallography Open Database"}, "values": {"gap_slope_with_pressure_meV_per_GPa": 43.5, "gap_slope_with_log_volume_eV": -5.84, "least_direct_gap_slope_with_log_volume_eV": -6.55, "hydrostatic_bulk_modulus_GPa": 134}, "measured": ["Measured on CaSnO3 (Pnma): bulk modulus 162.6 GPa (single crystal, single-crystal X-ray diffraction under pressure).", "Measured on CaSnO3 (GdFeO3-type perovskite, Pnma): bulk modulus 163 GPa (isothermal, from high-pressure compression)."], "ground_state": {"method": "r²SCAN", "program": "dft", "energy_above_hull_meV_per_atom": 13, "band_gap_eV": 3.79, "band_gap_with_spin_orbit_eV": 3.79, "magnetic_order": "none"}, "notes_on_the_results": {"notes": ["With 2% less and more volume (steps of 0.02 in ln V), and the shape and atoms relaxed, the pressure changes by +2.81 and −2.57 GPa, which is a bulk modulus of 134 GPa. Each 1% of volume changes a by 0.24% and c by 0.51%.", "The r²SCAN gap changes by +117 meV when squeezed and by −117 meV when stretched, so dE/d ln V is −5.84 eV and dE/dP is 43.5 meV per GPa.", "The least direct gap changes by +132 meV when squeezed and by −130 meV when stretched, so its dE/d ln V is −6.55 eV and its dE/dP is 48.7 meV per GPa.", "The remaining notes are on the crystal's structure and ground state.", "The crystal lies 13 meV per atom above another structure of this formula, a measured one (COD 9015404) in space group Pnma."]}, "run_times": {"this_property": ["r²SCAN relaxation in a fixed cell, 5 runs (10 atoms, 320 k-points): from 6 s (3 steps) to 20 s (5 steps) on 16 vCPUs (AMD EPYC), summing to 61 s.", "r²SCAN single point with band energies, 3 runs (10 atoms, bands at 55 k-points): from 8 s to 9 s (both of those: 4×4×4 k-mesh) on 4 vCPUs (AMD EPYC), summing to 26 s.", "Together these used 18 vCPU-minutes."]}}